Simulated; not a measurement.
{"formula": "GeO2", "space_group": "Ama2", "property": "Seebeck coefficient against doping and temperature", "of": {"carriers": "holes"}, "method": {"name": "Boltzmann equation at a constant relaxation time, on HSE06's bands with spin–orbit coupling, as our own script fitted them to its levels and r²SCAN's", "program": "The DFT code and BoltzTraP2 26.3.1", "known_error": "In our only tests with gaps over 1 eV in r²SCAN, on three oxides and TiCoSb, whose gaps reach 2.2 eV, it fell short of all 14 measured coefficients, typically by a third. Our checks add no k-points between the lines that a note describes, so a value can occasionally be off by several times what they show, above all where many bands cross near an edge, as in a supercell."}, "notes": ["Each mass is that of one parabolic band with as many holes and the same conductivity or Seebeck coefficient.", "The values without an axis are for grains of all orientations side by side.", "While one sign of carrier conducts, the coefficient depends on how the relaxation time changes with energy, and not on its length. The second set of values has scattering in proportion to the density of states, which in doped crystals missed measurements by more, nearly always falling short, and sometimes had the wrong sign.", "Doping only moves the Fermi level in the static crystal's bands, which is crude at 10²¹ per cm³. Phonon drag and polarons are left out, and whether the crystal can be so doped or so heated isn't calculated.", "The remaining notes are on the crystal's structure and ground state.", "The gap in r²SCAN is typically 20 to 30% too narrow, by our tests."], "caution": "Some of these results are doubtful; see the notes after them.", "structure": {"cell": {"a": 8.597, "b": 8.957, "c": 5.077}, "sites": [["Ge", "8c", 0.0637, 0.1642, 0], ["O", "4a", 0, 0, 0.1516], ["O", "4b", 0.25, 0.1524, 0.8664], ["O", "8c", 0.0639, 0.3032, 0.2396]], "relaxed_in": "r²SCAN", "starting_structure": "a calculated one from the Alexandria database"}, "values": {"net_doping_per_cm3": [1e+18, 1e+19, 1e+20, 1e+21], "seebeck_coefficient_microvolt_per_K": {"300 K": [790, 592, 396, 215], "600 K": [885, 687, 489, 293], "900 K": [924, 725, 527, 329]}, "seebeck_coefficient_with_scattering_by_density_of_states_microvolt_per_K": {"300 K": [681, 483, 286, 103], "600 K": [814, 615, 417, 226], "900 K": [885, 687, 489, 294]}, "seebeck_coefficient_by_axis_microvolt_per_K": {"a": {"300 K": [804, 606, 410, 233], "600 K": [null, null, null, null], "900 K": [null, null, null, null]}, "b": {"300 K": [776, 578, 382, 200], "600 K": [872, 673, 475, 279], "900 K": [912, 713, 515, 317]}, "c": {"300 K": [785, 586, 390, 205], "600 K": [872, 674, 475, 279], "900 K": [922, 723, 525, 328]}}, "conductivity_over_relaxation_time_1e18_per_ohm_m_s": {"300 K": [0.0024, 0.024, 0.23, 2.0], "600 K": [0.0013, 0.013, 0.13, 1.2], "900 K": [0.00099, 0.0099, 0.099, 0.97]}, "conductivity_over_relaxation_time_by_axis_1e18_per_ohm_m_s": {"a": {"300 K": [0.0031, 0.03, 0.3, 2.6], "600 K": [null, null, null, null], "900 K": [null, null, null, null]}, "b": {"300 K": [0.0025, 0.025, 0.24, 2.0], "600 K": [0.0012, 0.012, 0.12, 1.1], "900 K": [0.00086, 0.0086, 0.086, 0.84]}, "c": {"300 K": [0.0016, 0.016, 0.16, 1.4], "600 K": [0.00081, 0.0081, 0.08, 0.76], "900 K": [0.00059, 0.0059, 0.059, 0.58]}}, "fermi_level_below_the_valence_band_top_eV": {"300 K": [-0.17, -0.11, -0.05, 0.01], "600 K": [-0.42, -0.3, -0.18, -0.06], "900 K": [-0.69, -0.51, -0.33, -0.15]}, "conductivity_mass_in_electron_masses": {"300 K": [12, 12, 12, 14], "600 K": [22, 22, 22, 23], "900 K": [28, 28, 28, 29]}, "seebeck_mass_in_electron_masses": {"300 K": [9.9, 9.9, 10, 11], "600 K": [10, 10, 10, 10], "900 K": [9.3, 9.3, 9.3, 9.2]}, "highest_power_factor_over_relaxation_time_1e10_W_per_m_K2_s": {"300 K": 9.4, "600 K": 11, "900 K": 10}, "doping_at_that_power_factor_per_cm3": {"300 K": 1e+21, "600 K": 1e+21, "900 K": 1e+21}, "seebeck_coefficient_at_that_power_factor_microvolt_per_K": {"300 K": 215, "600 K": 293, "900 K": 329}, "gap_of_these_bands_eV": 5.72}, "ground_state": {"method": "r²SCAN", "program": "dft", "energy_above_hull_meV_per_atom": 80, "magnetic_order": "none"}, "notes_on_the_results": {"notes": ["The holes are so heavy that they may hop rather than move in bands, which the calculation assumes.", "The bands are r²SCAN's, corrected by a fit to HSE06's own levels at 42 k-points. Near the edges the fit misses a point that is left out of it by about 5 meV, on average.", "The bands have a gap of 5.72 eV, against a gap of 4.48 eV in r²SCAN with spin–orbit coupling.", "Within 0.3 eV of their top, the valence bands have maxima at the zone-boundary point k = (0, 1, 0) (one valley), at the zone-boundary point k = (0.5, 0, 0) (one valley, shared by 2 bands, 0.04 eV lower), at the zone-boundary point k = (0.5, 1, 0) (one valley, 0.06 eV lower), at the zone-boundary point k = (0, 0.5, 0.5) (2 valleys, 0.11 eV lower) and further off at other points. Here k is in the reciprocal axes of the conventional cell. Valleys with a barrier of under 15 meV between them count as one. Where two bands cross, the interpolation can make the crossing look like a valley.", "The sums count the calculated bands' states within 1.2 eV of the band edges, with BoltzTraP2's limit on the Fermi function's argument (fd._FD_XMAX) set to 60. For the second set, our script finds the mean squared velocity at each energy in bins of 0.005 meV, on up to eight randomly shifted k-meshes.", "BoltzTraP2 interpolated the bands from 344 k-points that symmetry leaves distinct, and misses further points near the edges by about 1 meV. The crystal's lattice planes lie up to 8.6 Å apart, so each k-point near a band edge was put on a line of 12 across the zone, at right angles to those planes. As a check, the sums were repeated with lines of half as many, and with a Fourier series that is smoother from one line to the next, each time with other random shifts. That changes the given tables of Seebeck coefficients and conductivities by 5% or less, with a coefficient's size taken as at least 86 μV/K and at most 500. Any that it changes by over 5%, or doesn't give, is null, as is an axis's coefficient wherever its conductivity is. So is any mass or power factor that rests on one, or itself changes by over 10%, or whose best doping isn't settled.", "The highest power factor is sought among the dopings of 10¹⁷ to 10²¹ per cm³ that give the coefficient the carriers' own sign, and leave the Fermi level within 0.5 eV of the gap. At 300, 600 and 900 K it is still rising at one of those limits.", "The remaining notes are on the crystal's structure and ground state.", "The crystal lies 80 meV per atom above another structure of this formula, one from the Materials Project in space group P4_2/mnm."]}, "run_times": {"this_property": ["r²SCAN+SOC single point with band energies, 4 runs (12 atoms, 48 k-points): from 11 s (bands at 11 k-points) to 27 s (bands at 70 k-points) on 16 vCPUs (Intel Xeon), summing to 74 s.", "r²SCAN+SOC single point with band energies (12 atoms, 48 k-points, bands at 3 k-points): 33 s on 4 vCPUs (Intel Xeon).", "Gaussian-process model of a hybrid's correction to the bands, 3 runs: 1 to 2 s each on 4 vCPUs (AMD EPYC), summing to 4 s.", "HSE06+SOC single point with band energies, 2 runs (12 atoms, 24 k-points, light settings): 3.1 min (bands at 13 k-points) and 3.5 min (bands at 18 k-points) on 16 vCPUs (Intel Xeon).", "r²SCAN+SOC single point with band energies, 2 runs (12 atoms, 48 k-points, bands at 122 k-points): 66 to 69 s each on 16 vCPUs (Intel Xeon).", "BoltzTraP2, band interpolation and Boltzmann transport, 3 runs (12 atoms, 28 bands): from 34 s to 59 s (both of those: 344 irreducible k-points) on 4 vCPUs (AMD EPYC), summing to 2.2 min.", "BoltzTraP2, band interpolation and search for valleys (12 atoms, 28 bands, 106 irreducible k-points): 5 s on 4 vCPUs (AMD EPYC).", "Together these used 2.9 vCPU-hours."]}}